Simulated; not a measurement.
{"formula": "Ti3Fe2Zn3", "space_group": "P-62m", "property": "magnetocrystalline anisotropy and orbital moments", "method": {"name": "r²SCAN with spin–orbit coupling, in the projected form, by second variation, summed by tetrahedra, without the spins' canting", "program": "dft", "known_error": "On 20 ferromagnetic metals in our tests, given their measured structures and orders, it had the measured easy direction for 16 and the anisotropy constant within a factor of two for 10, but another order can reverse its sign. r²SCAN has no unique form for spins that can tilt. On 60 random magnets with small cells, in the DFT code but with smearing, older PAW data and coarser k-meshes, the spin–orbit part in its multicollinear form, which we trust less, differed from the projected form's by a median of 21%, and had the other sign for 6."}, "notes": ["The anisotropy is for 0 K, and includes the dipolar energy. We haven't tested the orbital moments against measurements.", "The remaining notes are on the crystal's structure and ground state.", "r²SCAN puts the magnetic metals Cr, Fe and Co too low in energy beside many of their compounds, so one that has been made can seem unstable, most of all where that element is among its competing phases.", "r²SCAN can give a metal moments that are too large, or that the real one lacks, and can choose the wrong order."], "values": {"anisotropy_constant_MJ_per_m3": -0.9, "anisotropy_energy_meV_per_magnetic_atom": -0.33, "easy_plane_at_right_angles_to": "c", "direction_is_clear_of_the_k_point_error": true, "spin_magnetisation_T": 0.05, "orbital_moments_μB": {"spins along c": {"Ti": -0.019, "Fe": 0.036}, "spins along a": {"Ti": -0.016, "Fe": 0.046}}}, "structure": {"cell": {"a": 6.632, "c": 3.058}, "sites": [["Ti", "3f", 0.4254, 0, 0], ["Fe", "2d", "1/3", "2/3", 0.5], ["Zn", "3g", 0.7735, 0, 0.5]], "relaxed_in": "r²SCAN", "starting_structure": "a calculated one from the Alexandria database"}, "ground_state": {"method": "r²SCAN", "program": "dft", "energy_above_hull_meV_per_atom": 125, "magnetic_order": "ferrimagnetic"}, "notes_on_the_results": {"notes": ["Spin–orbit coupling is added to the collinear state by second variation. In r²SCAN the spin moments within atomic spheres are Ti −0.70, Fe 1.90 μB. The magnetic atoms are taken to be those of Fe.", "The spins lie in the plane at right angles to c. Along c they cost 0.328 meV per magnetic atom more, so K = −0.90 MJ/m³, to within about 0.02 from the k-points and how they are summed.", "In meV per magnetic atom, the energy along a less that along c is made of −0.318 from spin–orbit coupling in second variation with smearing, −0.015 from removing the smearing and +0.005 from the dipolar fields between the atoms (without a sample's shape). Half the change in each element's spin–orbit energy is Ti −0.018, Fe −0.284, Zn −0.010. That splits what two elements cause together equally between them, and would add up to the first part if second order were exact.", "Orbital moments are means over a site's atoms, projected on orthogonalised (Löwdin) atomic orbitals, in second variation, and positive where parallel to the atom's spin.", "The anisotropy field 2|K|/M would be 42.6 T, but no field, magnetic hardness or energy product is given as a value where μ₀M is under 0.2 T.", "The dipolar part is summed over the spin density of the run without spin–orbit coupling. It leaves out each atom's field on itself, taking an atom to be all the points that lie nearest to it. With touching spheres as the atoms, it would be +0.002 meV per magnetic atom, in place of +0.005.", "In its projected form, r²SCAN sees the spin density only along the direction that is being tested, so a tilt of the spins away from that direction has no exchange field. Symmetry lets the spins cant when they lie along some of these directions. The projected form leaves out the energy of that canting, which can exceed the whole anisotropy, and reverse its sign.", "The finest k-mesh has 3,456 points. The directions' energies are summed on it by tetrahedra, which have no smearing but converge more slowly with the k-mesh. The density, the spin and orbital moments and the elements' shares have a Gaussian smearing of 0.1 eV. The PAW data and the cutoff, of 561 eV, are the defaults of the DFT code."]}, "run_times": {"this_property": ["r²SCAN single point (8 atoms, 432 k-points, spin-polarised): 29 s on 4 vCPUs (Intel Xeon).", "NumPy and SciPy, dipolar sum over the spin density: 3 s on 4 vCPUs (Intel Xeon).", "r²SCAN single point with force-theorem magnetic anisotropy, continued from the converged state (8 atoms, 432 k-points, 3,456-point k-mesh for the non-self-consistent bands, spin-polarised): 3.4 min on 4 vCPUs (Intel Xeon).", "Together these used 16 vCPU-minutes."]}}